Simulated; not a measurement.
{"material": "amorphous Sc₁O₁.₂₉N₀.₁₄ on 4H-SiC", "family": "amorphous insulators on GaN and silicon carbide", "design": {"channel": "4H-SiC", "host": "Sc", "guest": null, "share": 0.4, "nitrogen": 0.1}, "what": "one cell of amorphous Sc₁O₁.₂₉N₀.₁₄", "formula": "Sc44N6O57", "method": "Quenched from the melt with the learned potential PET-MAD, which also gave the vibrations, and relaxed with its cell in r²SCAN (our DFT code). The gap with vibrations is from one snapshot, so its difference from the gap at rest is noisy. A gap is at Γ. It passes over one filled level for every 20 anions, and up to as many empty ones that are spread over fewer than ten atoms. Our DFT code is version 0.2.0, and VASP is version 6.6.1, in our patched build r10. PET-MAD gives forces in two ways, as the gradient of its energy and by a quicker direct prediction, which needn't agree with it. This cell was quenched with the gradient, and the glasses in the method's own check against measurements with the direct forces. The optical permittivity is from r²SCAN in VASP.", "check_against_measurements": {"summary": "Barriers for holes were compared with 18 photoemission values from three groups, mostly of simple oxides on GaN. A change of insulator within one group's values was 0.63 eV off, against 1.03 eV for predicting no change, but among the metal oxides alone it was hardly better than predicting no change. Barriers for electrons failed the same check (1.6 eV off, no better than no change), and oxynitrides, the interface's own dipole and the other properties are unchecked.", "properties": {"barrier for holes": {"bar": "missed, with an error in a change of 0.63 eV, where 0.5 was allowed and predicting no change gives 1.03", "least_change_taken_as_resolved": "0.65 eV"}}, "failed": {"barrier for electrons": "an error in a change of 1.63 eV, against a bar of 0.50 and 1.60 for predicting no change"}}, "known_limit": "Against 12 measured cases on GaN and SiC, ten of this method's conduction edges were within about 0.8 eV, as often high as low. MgO's was about 3 eV too low, and that of an oxide of Al and Ti 1.5 eV too high. So a change in the barrier for electrons between insulators was no better than predicting none.", "caveats": ["By our own rule, a cell is partly crystallised if its cations' strongest Bragg peak is over half a perfect crystal's. Glassy ones have 0.15 to 0.4 of it, and some lie between.", "The hybrid's gaps of these glasses can miss those of real films by about 2 eV either way. Silica's is 9.9 eV against a measured 8.9 (Afanas'ev and Stesmans, 2000), and MgO's barriers on GaN are 2.3 eV for holes and 0.1 for electrons, against a measured 1.2 and 2.8 (Supardan and colleagues, 2019)."], "quench_ps": 13.8, "partly_crystallised": false, "density_g_cm3": 3.677, "optical_permittivity_zz": 4.46, "gap_ev": {"r2scan": 3.51, "hse06": 4.512, "dielectric_dependent_pbe0": 5.039, "dielectric_dependent_pbe0_with_vibrations": 4.87}, "cations": {"Sc": {"anions_around": 5.682, "median_bond_angstrom": 2.115}}, "largest_force_left_ev_angstrom": 0.024, "structure_from_learned_potential": {"lattice_angstrom": [[11.045, 0.0, 0.0], [0.0, 11.045, 0.0], [0.0, 0.0, 11.045]], "sites_fractional": [["O", 0.1153, 0.0009, 0.9971], ["Sc", 0.4766, 0.9551, 0.7004], ["Sc", 0.1752, 0.1051, 0.3399], ["O", 0.0049, 0.4285, 0.2957], ["Sc", 0.4851, 0.0465, 0.4554], ["Sc", 0.6657, 0.032, 0.2273], ["Sc", 0.0252, 0.0008, 0.8247], ["Sc", 0.8051, 0.2682, 0.7864], ["Sc", 0.0262, 0.3734, 0.94], ["Sc", 0.5244, 0.7429, 0.1133], ["O", 0.3652, 0.0728, 0.5902], ["O", 0.3816, 0.0563, 0.8252], ["O", 0.7348, 0.8335, 0.5678], ["O", 0.2027, 0.9359, 0.2503], ["O", 0.1131, 0.0994, 0.6895], ["O", 0.4872, 0.8685, 0.5352], ["O", 0.8981, 0.2266, 0.9569], ["Sc", 0.7373, 0.573, 0.9075], ["O", 0.82, 0.132, 0.1838], ["O", 0.3953, 0.8085, 0.7808], ["O", 0.1938, 0.7511, 0.9753], ["O", 0.538, 0.634, 0.4864], ["O", 0.6083, 0.1652, 0.3605], ["Sc", 0.2827, 0.1718, 0.7112], ["O", 0.884, 0.4334, 0.8262], ["O", 0.1022, 0.4561, 0.0837], ["O", 0.3512, 0.0745, 0.0542], ["O", 0.1161, 0.5229, 0.8519], ["O", 0.9898, 0.8004, 0.4678], ["N", 0.7092, 0.4284, 0.4223], ["O", 0.8738, 0.9727, 0.9338], ["O", 0.3926, 0.8496, 0.0653], ["Sc", 0.1141, 0.8414, 0.1256], ["Sc", 0.4585, 0.643, 0.8263], ["Sc", 0.1712, 0.3633, 0.2647], ["Sc", 0.1005, 0.9223, 0.5925], ["O", 0.5487, 0.4241, 0.2209], ["N", 0.3167, 0.5817, 0.6942], ["O", 0.7591, 0.901, 0.3316], ["Sc", 0.7127, 0.2473, 0.5007], ["O", 0.069, 0.4986, 0.5128], ["Sc", 0.4612, 0.2714, 0.2869], ["Sc", 0.966, 0.5536, 0.1679], ["O", 0.8589, 0.162, 0.6577], ["O", 0.6356, 0.4244, 0.976], ["O", 0.6528, 0.2133, 0.8719], ["O", 0.1726, 0.2754, 0.8995], ["Sc", 0.3718, 0.97, 0.2018], ["Sc", 0.2348, 0.2101, 0.0562], ["O", 0.1621, 0.8906, 0.7819], ["Sc", 0.5469, 0.3576, 0.7941], ["Sc", 0.289, 0.9201, 0.9221], ["Sc", 0.8965, 0.4801, 0.4382], ["O", 0.1061, 0.6717, 0.1891], ["O", 0.6757, 0.3397, 0.6595], ["Sc", 0.7915, 0.7672, 0.1968], ["Sc", 0.938, 0.9297, 0.3643], ["O", 0.8004, 0.7198, 0.8165], ["Sc", 0.4555, 0.4297, 0.0623], ["O", 0.8584, 0.6166, 0.3072], ["O", 0.8386, 0.5616, 0.5981], ["Sc", 0.8764, 0.7447, 0.6481], ["Sc", 0.7321, 0.8547, 0.9176], ["O", 0.6223, 0.0821, 0.5792], ["N", 0.3254, 0.3347, 0.163], ["O", 0.6367, 0.9507, 0.7986], ["Sc", 0.6616, 0.515, 0.5787], ["Sc", 0.9206, 0.2663, 0.2657], ["O", 0.4041, 0.3836, 0.418], ["O", 0.6767, 0.8777, 0.0973], ["Sc", 0.3772, 0.7091, 0.5649], ["O", 0.5215, 0.9251, 0.3011], ["N", 0.0869, 0.2001, 0.1922], ["O", 0.8935, 0.2779, 0.4488], ["Sc", 0.2301, 0.597, 0.0677], ["Sc", 0.4449, 0.5449, 0.3415], ["Sc", 0.013, 0.5069, 0.6921], ["Sc", 0.1842, 0.7004, 0.7862], ["Sc", 0.9507, 0.0659, 0.0711], ["Sc", 0.2686, 0.4252, 0.81], ["O", 0.5869, 0.1607, 0.111], ["O", 0.9484, 0.895, 0.1789], ["O", 0.4244, 0.2957, 0.9264], ["Sc", 0.498, 0.1342, 0.9523], ["Sc", 0.6217, 0.8001, 0.4293], ["O", 0.2918, 0.5926, 0.4352], ["O", 0.364, 0.1132, 0.3258], ["Sc", 0.7073, 0.503, 0.2542], ["O", 0.1748, 0.2742, 0.4311], ["N", 0.0511, 0.6835, 0.6686], ["O", 0.5917, 0.5379, 0.7588], ["O", 0.1446, 0.3457, 0.6696], ["Sc", 0.2648, 0.4222, 0.54], ["Sc", 0.7559, 0.994, 0.6602], ["O", 0.931, 0.9214, 0.6883], ["O", 0.6273, 0.6815, 0.2584], ["O", 0.821, 0.3872, 0.1574], ["Sc", 0.1195, 0.674, 0.4884], ["O", 0.2324, 0.811, 0.538], ["O", 0.5928, 0.6916, 0.9547], ["Sc", 0.0336, 0.2079, 0.5585], ["Sc", 0.7275, 0.2694, 0.049], ["O", 0.3838, 0.3298, 0.6911], ["O", 0.3942, 0.6061, 0.1658], ["O", 0.3601, 0.5342, 0.9387], ["O", 0.8279, 0.6374, 0.0653], ["N", 0.0429, 0.0499, 0.4538]]}, "structure_after_r2scan": {"lattice_angstrom": [[10.943, -0.352, 0.175], [-0.352, 10.947, 0.132], [0.175, 0.132, 11.228]], "sites_fractional": [["O", 0.1205, 0.0158, 0.9884], ["Sc", 0.4878, 0.9643, 0.7082], ["Sc", 0.1726, 0.1207, 0.3262], ["O", 0.0043, 0.4345, 0.2916], ["Sc", 0.4813, 0.033, 0.4595], ["Sc", 0.6617, 0.0278, 0.2311], ["Sc", 0.0334, 0.0, 0.8181], ["Sc", 0.806, 0.2673, 0.7892], ["Sc", 0.0306, 0.3813, 0.9436], ["Sc", 0.5213, 0.7398, 0.1205], ["O", 0.3741, 0.0722, 0.5973], ["O", 0.3885, 0.0647, 0.8287], ["O", 0.7422, 0.8296, 0.5671], ["O", 0.1732, 0.9467, 0.2481], ["O", 0.1198, 0.1029, 0.6787], ["O", 0.4953, 0.8636, 0.5505], ["O", 0.8946, 0.2325, 0.9577], ["Sc", 0.7411, 0.573, 0.9113], ["O", 0.8162, 0.1327, 0.1798], ["O", 0.4073, 0.8219, 0.8161], ["O", 0.174, 0.7567, 0.9652], ["O", 0.541, 0.6301, 0.4913], ["O", 0.6033, 0.1587, 0.3652], ["Sc", 0.2933, 0.1722, 0.7123], ["O", 0.8784, 0.438, 0.8295], ["O", 0.1125, 0.4763, 0.0792], ["O", 0.3529, 0.0454, 0.0609], ["O", 0.1115, 0.5222, 0.8366], ["O", 0.9921, 0.8008, 0.4651], ["N", 0.701, 0.4283, 0.4241], ["O", 0.8797, 0.9752, 0.9285], ["O", 0.3569, 0.8117, 0.0957], ["Sc", 0.1034, 0.8514, 0.1134], ["Sc", 0.466, 0.6489, 0.8288], ["Sc", 0.1664, 0.3702, 0.2292], ["Sc", 0.111, 0.926, 0.5868], ["O", 0.5469, 0.4165, 0.2211], ["N", 0.3267, 0.6032, 0.7027], ["O", 0.7625, 0.8995, 0.3301], ["Sc", 0.7036, 0.2462, 0.5039], ["O", 0.0637, 0.5009, 0.5076], ["Sc", 0.4576, 0.2623, 0.2932], ["Sc", 0.9693, 0.5622, 0.167], ["O", 0.8688, 0.1625, 0.6663], ["O", 0.6328, 0.4237, 0.984], ["O", 0.6534, 0.213, 0.8828], ["O", 0.1719, 0.2841, 0.9007], ["Sc", 0.3555, 0.9514, 0.2176], ["Sc", 0.2393, 0.1917, 0.0406], ["O", 0.1728, 0.8968, 0.7737], ["Sc", 0.5503, 0.3565, 0.8098], ["Sc", 0.2928, 0.9156, 0.9215], ["Sc", 0.892, 0.4818, 0.4341], ["O", 0.111, 0.6862, 0.1931], ["O", 0.6747, 0.3348, 0.6656], ["Sc", 0.7881, 0.7689, 0.1939], ["Sc", 0.9514, 0.9252, 0.3538], ["O", 0.8029, 0.7242, 0.8167], ["Sc", 0.4481, 0.4246, 0.0685], ["O", 0.858, 0.6205, 0.3036], ["O", 0.8371, 0.5591, 0.5958], ["Sc", 0.8795, 0.7433, 0.6461], ["Sc", 0.7334, 0.8544, 0.9183], ["O", 0.6281, 0.0739, 0.5818], ["N", 0.3239, 0.3026, 0.1681], ["O", 0.6492, 0.9498, 0.7964], ["Sc", 0.6569, 0.51, 0.5848], ["Sc", 0.9146, 0.2665, 0.2669], ["O", 0.4012, 0.3788, 0.4188], ["O", 0.6692, 0.8791, 0.1004], ["Sc", 0.3782, 0.7068, 0.5553], ["O", 0.5123, 0.9114, 0.3084], ["N", 0.0741, 0.2059, 0.1744], ["O", 0.8841, 0.2755, 0.449], ["Sc", 0.2462, 0.6298, 0.074], ["Sc", 0.4562, 0.5407, 0.3446], ["Sc", 0.0079, 0.5076, 0.6855], ["Sc", 0.1827, 0.7042, 0.7829], ["Sc", 0.9486, 0.0789, 0.0634], ["Sc", 0.2684, 0.436, 0.7963], ["O", 0.585, 0.1551, 0.121], ["O", 0.9394, 0.896, 0.1667], ["O", 0.4227, 0.2818, 0.9476], ["Sc", 0.5002, 0.1278, 0.9656], ["Sc", 0.6282, 0.7985, 0.4372], ["O", 0.2944, 0.594, 0.4297], ["O", 0.3568, 0.0952, 0.337], ["Sc", 0.7076, 0.4995, 0.2519], ["O", 0.1599, 0.2866, 0.41], ["N", 0.0571, 0.6864, 0.6584], ["O", 0.5977, 0.5387, 0.7668], ["O", 0.1518, 0.3496, 0.6582], ["Sc", 0.2402, 0.4206, 0.5093], ["Sc", 0.768, 0.9914, 0.6558], ["O", 0.9405, 0.9199, 0.684], ["O", 0.6204, 0.6719, 0.259], ["O", 0.8232, 0.3897, 0.1585], ["Sc", 0.1213, 0.6817, 0.4758], ["O", 0.2411, 0.8185, 0.5209], ["O", 0.5944, 0.6925, 0.9637], ["Sc", 0.0296, 0.2062, 0.5538], ["Sc", 0.7273, 0.2713, 0.0525], ["O", 0.3964, 0.3325, 0.7143], ["O", 0.3939, 0.5844, 0.1726], ["O", 0.3597, 0.5348, 0.941], ["O", 0.8285, 0.64, 0.0673], ["N", 0.0427, 0.0545, 0.449]]}, "run_times": ["r²SCAN and HSE06 on the channel's crystal in our DFT code (8 atoms): 8 s on 16 vCPUs (Intel Xeon).", "melt and quench of the insulator on the channel with PET-MAD, 10 runs (279 atoms): 700 to 2,378 s each on 16 vCPUs (AMD EPYC, Intel Xeon).", "r²SCAN relaxation of the stack in our DFT code, 10 runs (375 atoms): 166 to 859 s each on 16 vCPUs (AMD EPYC, Intel Xeon).", "melt, quench and vibrations of the glass with PET-MAD, on its energy's gradient, 6 runs (107 atoms): 2,991 to 4,789 s each on 4 vCPUs (AMD EPYC).", "r²SCAN relaxation of the glass in our DFT code, 6 runs (107 atoms): 149 to 299 s each on 16 vCPUs (AMD EPYC, Intel Xeon).", "levels of the glass in our DFT code, once with HSE06 and twice with dielectric-dependent PBE0, 6 runs (107 atoms): 268 to 497 s each on 16 vCPUs (AMD EPYC, Intel Xeon)."]}